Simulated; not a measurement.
{"material": "amorphous Ga₂Si₂O₇ on Si", "family": "amorphous insulators on silicon, germanium and other cubic channels", "design": {"channel": "Si", "host": "Ga", "guest": "Si", "share": 0.5, "nitrogen": 0}, "what": "one cell of amorphous Ga₂Si₂O₇", "formula": "Ga22O77Si22", "method": "Quenched from the melt with the learned potential PET-MAD, which also gave the vibrations, and relaxed with its cell in r²SCAN (our DFT code). The gap with vibrations is from one snapshot, so its difference from the gap at rest is noisy. A gap is at Γ. It passes over one filled level for every 20 anions, and up to as many empty ones that are spread over fewer than ten atoms. The optical permittivity is from r²SCAN in VASP.", "check_against_measurements": {"summary": "This method failed its check, against internal photoemission from one group on 12 channels and photoemission from seven groups on silicon. Between channels, a change in the insulator's conduction edge over the channel's valence edge was 0.68 eV off (root mean square), where 0.5 was allowed and predicting no change gives 0.70. A change of insulator was 0.69 eV off for electrons, against 0.64, and 0.87 for holes, against 0.92. Without silica, both were about twice as far off as predicting no change. Against internal photoemission, the conduction edges of insulators other than silica lay 0.5 eV too low on silicon, on average, and 0.5 eV too high on germanium. Barriers for holes were 0.7 eV too high on average, and Al₂O₃'s and HfO₂'s on silicon 0.9 to 2.3 eV too high. Nine of the alloy channels weren't compared, SiGe among them. The channel's gap, which the barrier for electrons subtracts, is unchecked, as are the density, the permittivity and the bonds.", "properties": {}}, "caveats": ["By our own rule, a cell is partly crystallised if its cations' strongest Bragg peak is over half a perfect crystal's. Glassy ones have 0.15 to 0.4 of it, and some lie between.", "The hybrid's gaps of these glasses can miss those of real films by about 2 eV either way. Silica's is 9.9 eV against a measured 8.9 (Afanas'ev and Stesmans, 2000)."], "quench_ps": 13.8, "partly_crystallised": false, "density_g_cm3": 3.045, "optical_permittivity_zz": 2.395, "gap_ev": {"r2scan": 3.732, "hse06": 4.917, "dielectric_dependent_pbe0": 7.43, "dielectric_dependent_pbe0_with_vibrations": 6.958}, "cations": {"Ga": {"anions_around": 4.227, "median_bond_angstrom": 1.875}, "Si": {"anions_around": 4.0, "median_bond_angstrom": 1.616}}, "largest_force_left_ev_angstrom": 0.018, "structure_from_learned_potential": {"lattice_angstrom": [[12.26, 0.0, 0.0], [0.0, 12.26, 0.0], [0.0, 0.0, 12.26]], "sites_fractional": [["O", 0.8692, 0.1608, 0.0088], ["O", 0.7583, 0.1718, 0.7834], ["O", 0.5705, 0.0355, 0.7146], ["Si", 0.1331, 0.381, 0.7238], ["Si", 0.5244, 0.494, 0.139], ["Si", 0.6973, 0.2727, 0.8345], ["Ga", 0.896, 0.4502, 0.8254], ["O", 0.5865, 0.5504, 0.2388], ["O", 0.3494, 0.5883, 0.545], ["O", 0.7958, 0.939, 0.752], ["Si", 0.3501, 0.3342, 0.2592], ["Ga", 0.018, 0.6855, 0.3948], ["O", 0.0738, 0.1458, 0.8875], ["Si", 0.9116, 0.6008, 0.0198], ["O", 0.7775, 0.3719, 0.885], ["O", 0.1059, 0.8182, 0.0315], ["Ga", 0.327, 0.4698, 0.0299], ["O", 0.2332, 0.3468, 0.7995], ["Ga", 0.0679, 0.6466, 0.7471], ["O", 0.3167, 0.2228, 0.1972], ["O", 0.9473, 0.0043, 0.3921], ["Ga", 0.9915, 0.2345, 0.9802], ["Ga", 0.3921, 0.2519, 0.4926], ["O", 0.5026, 0.1687, 0.5661], ["Ga", 0.1252, 0.5493, 0.2319], ["O", 0.4068, 0.22, 0.7839], ["Ga", 0.2545, 0.8851, 0.05], ["O", 0.8344, 0.5054, 0.0816], ["O", 0.2274, 0.3853, 0.2743], ["O", 0.6198, 0.333, 0.7482], ["O", 0.0428, 0.2825, 0.7255], ["O", 0.7374, 0.6932, 0.2934], ["Ga", 0.9707, 0.8988, 0.4884], ["O", 0.2447, 0.5574, 0.9299], ["O", 0.3982, 0.3838, 0.9324], ["O", 0.1923, 0.9519, 0.9127], ["O", 0.4246, 0.0085, 0.2641], ["Ga", 0.8821, 0.4321, 0.2088], ["O", 0.2797, 0.8844, 0.3692], ["O", 0.4287, 0.3602, 0.5969], ["O", 0.1394, 0.7483, 0.8342], ["O", 0.2882, 0.7956, 0.5622], ["Ga", 0.997, 0.788, 0.1395], ["Si", 0.493, 0.0398, 0.6128], ["Si", 0.6414, 0.6293, 0.5536], ["Si", 0.2921, 0.6787, 0.6214], ["O", 0.0822, 0.4949, 0.7881], ["Si", 0.2141, 0.8665, 0.4798], ["O", 0.1356, 0.5791, 0.3869], ["O", 0.6412, 0.2424, 0.9543], ["O", 0.449, 0.5831, 0.0702], ["O", 0.2525, 0.5825, 0.16], ["Si", 0.3347, 0.2865, 0.8702], ["O", 0.9911, 0.3754, 0.9304], ["Si", 0.9232, 0.9518, 0.7367], ["Ga", 0.3849, 0.098, 0.1526], ["Si", 0.5674, 0.8462, 0.4597], ["O", 0.0955, 0.8086, 0.4545], ["O", 0.4885, 0.1184, 0.054], ["O", 0.1765, 0.1133, 0.7011], ["O", 0.3449, 0.6832, 0.7409], ["O", 0.79, 0.4844, 0.3101], ["O", 0.0896, 0.1984, 0.0927], ["Si", 0.8831, 0.5899, 0.6195], ["Ga", 0.5068, 0.265, 0.6905], ["O", 0.0394, 0.5724, 0.0463], ["O", 0.8142, 0.8963, 0.2535], ["O", 0.6919, 0.8636, 0.42], ["O", 0.3636, 0.0224, 0.6373], ["O", 0.6469, 0.0252, 0.9364], ["O", 0.574, 0.7431, 0.5423], ["Si", 0.0635, 0.1536, 0.7537], ["O", 0.5782, 0.5547, 0.6412], ["O", 0.5251, 0.9556, 0.5167], ["O", 0.6063, 0.4364, 0.0595], ["Si", 0.3888, 0.8882, 0.295], ["Ga", 0.4539, 0.5014, 0.5936], ["O", 0.1947, 0.3949, 0.0484], ["O", 0.9391, 0.6802, 0.6964], ["Ga", 0.2809, 0.6871, 0.8719], ["O", 0.0303, 0.4211, 0.2191], ["O", 0.8112, 0.3059, 0.1475], ["O", 0.1576, 0.4099, 0.5985], ["O", 0.2694, 0.1774, 0.5157], ["O", 0.9623, 0.0789, 0.7219], ["Ga", 0.1102, 0.4776, 0.9537], ["Ga", 0.3486, 0.6856, 0.1199], ["O", 0.635, 0.5656, 0.4372], ["Si", 0.2499, 0.0768, 0.5976], ["Ga", 0.1168, 0.5259, 0.5226], ["Ga", 0.7379, 0.3861, 0.0317], ["Ga", 0.1856, 0.1051, 0.9898], ["O", 0.0318, 0.6791, 0.2433], ["O", 0.01, 0.9247, 0.1956], ["O", 0.8923, 0.584, 0.8914], ["Si", 0.0964, 0.86, 0.902], ["Ga", 0.1462, 0.3153, 0.1666], ["O", 0.3491, 0.8215, 0.1826], ["O", 0.1629, 0.6367, 0.6271], ["Si", 0.6116, 0.1221, 0.015], ["O", 0.7686, 0.6422, 0.5814], ["O", 0.4863, 0.8211, 0.3564], ["O", 0.9872, 0.9004, 0.846], ["O", 0.2599, 0.0239, 0.0983], ["O", 0.876, 0.4726, 0.6797], ["Ga", 0.6951, 0.0354, 0.7973], ["Si", 0.6913, 0.5707, 0.3179], ["O", 0.9698, 0.8904, 0.6309], ["O", 0.8881, 0.7219, 0.0641], ["O", 0.3288, 0.7672, 0.9884], ["Si", 0.8138, 0.1681, 0.1273], ["O", 0.8925, 0.7789, 0.4161], ["O", 0.1805, 0.9811, 0.5349], ["Si", 0.9156, 0.9848, 0.2654], ["Si", 0.7814, 0.8064, 0.3433], ["O", 0.4218, 0.4128, 0.1745], ["O", 0.6895, 0.1282, 0.1247], ["O", 0.2876, 0.1998, 0.9545], ["O", 0.8805, 0.1053, 0.2212], ["O", 0.4206, 0.3208, 0.3679], ["O", 0.9683, 0.5784, 0.511]]}, "structure_after_r2scan": {"lattice_angstrom": [[12.228, 0.157, -0.213], [0.157, 12.046, 0.013], [-0.213, 0.013, 12.532]], "sites_fractional": [["O", 0.8764, 0.1632, 0.0066], ["O", 0.7295, 0.1641, 0.7842], ["O", 0.5608, 0.0007, 0.7219], ["Si", 0.1337, 0.3796, 0.7237], ["Si", 0.5327, 0.4855, 0.1456], ["Si", 0.6833, 0.2699, 0.8439], ["Ga", 0.8808, 0.4534, 0.8268], ["O", 0.5987, 0.5602, 0.2295], ["O", 0.3514, 0.5821, 0.5584], ["O", 0.7921, 0.9356, 0.7572], ["Si", 0.3629, 0.3379, 0.2664], ["Ga", 0.0078, 0.6841, 0.3925], ["O", 0.074, 0.1497, 0.8831], ["Si", 0.9001, 0.6121, 0.003], ["O", 0.7739, 0.3631, 0.8892], ["O", 0.1031, 0.8257, 0.035], ["Ga", 0.3414, 0.4665, 0.9929], ["O", 0.2356, 0.335, 0.7969], ["Ga", 0.0779, 0.6518, 0.7491], ["O", 0.314, 0.2341, 0.1955], ["O", 0.9532, 0.0098, 0.3948], ["Ga", 0.9937, 0.2411, 0.975], ["Ga", 0.3846, 0.2411, 0.5047], ["O", 0.4979, 0.1534, 0.5785], ["Ga", 0.1392, 0.5446, 0.2513], ["O", 0.4079, 0.1972, 0.7807], ["Ga", 0.2541, 0.8855, 0.0573], ["O", 0.8448, 0.5104, 0.0762], ["O", 0.2482, 0.4115, 0.2618], ["O", 0.6036, 0.3392, 0.7615], ["O", 0.0412, 0.2841, 0.7214], ["O", 0.7421, 0.7056, 0.2826], ["Ga", 0.9705, 0.9022, 0.492], ["O", 0.2549, 0.5646, 0.9138], ["O", 0.4131, 0.3695, 0.9141], ["O", 0.1929, 0.9544, 0.918], ["O", 0.4136, 0.0132, 0.2725], ["Ga", 0.8996, 0.4392, 0.201], ["O", 0.2668, 0.8853, 0.3614], ["O", 0.4228, 0.3514, 0.6048], ["O", 0.1443, 0.7555, 0.8372], ["O", 0.2927, 0.7915, 0.5481], ["Ga", 0.999, 0.7766, 0.1401], ["Si", 0.4839, 0.0217, 0.6211], ["Si", 0.649, 0.6223, 0.5428], ["Si", 0.2971, 0.6833, 0.6232], ["O", 0.0911, 0.497, 0.7862], ["Si", 0.2091, 0.8631, 0.4714], ["O", 0.1318, 0.5772, 0.3978], ["O", 0.6324, 0.2383, 0.9588], ["O", 0.4323, 0.561, 0.0817], ["O", 0.2203, 0.6286, 0.1689], ["Si", 0.3401, 0.2708, 0.8624], ["O", 0.9909, 0.3832, 0.9233], ["Si", 0.9171, 0.9538, 0.7373], ["Ga", 0.3833, 0.1004, 0.1559], ["Si", 0.5579, 0.8393, 0.4579], ["O", 0.0905, 0.8042, 0.4536], ["O", 0.4959, 0.1173, 0.0731], ["O", 0.1651, 0.1002, 0.7008], ["O", 0.3507, 0.703, 0.74], ["O", 0.8084, 0.4937, 0.2983], ["O", 0.1018, 0.2094, 0.0801], ["Si", 0.8855, 0.5945, 0.6267], ["Ga", 0.5063, 0.2539, 0.696], ["O", 0.0327, 0.5953, 0.0026], ["O", 0.8042, 0.9173, 0.2649], ["O", 0.6797, 0.8617, 0.4188], ["O", 0.354, 0.0092, 0.6415], ["O", 0.6404, 0.0179, 0.9447], ["O", 0.5682, 0.7314, 0.5353], ["Si", 0.057, 0.153, 0.7524], ["O", 0.5944, 0.533, 0.6187], ["O", 0.5108, 0.9454, 0.519], ["O", 0.6101, 0.4409, 0.0563], ["Si", 0.3784, 0.8894, 0.2948], ["Ga", 0.4604, 0.4911, 0.5964], ["O", 0.2101, 0.4096, 0.0385], ["O", 0.9423, 0.6812, 0.7077], ["Ga", 0.2911, 0.7014, 0.8685], ["O", 0.0481, 0.4222, 0.2063], ["O", 0.8223, 0.311, 0.1431], ["O", 0.1592, 0.4099, 0.6026], ["O", 0.2596, 0.1743, 0.5265], ["O", 0.9495, 0.085, 0.7249], ["Ga", 0.1134, 0.486, 0.9445], ["Ga", 0.3407, 0.6817, 0.1214], ["O", 0.6588, 0.5696, 0.4251], ["Si", 0.24, 0.0684, 0.6009], ["Ga", 0.1162, 0.5317, 0.5327], ["Ga", 0.7459, 0.3968, 0.0318], ["Ga", 0.1883, 0.1067, 0.9847], ["O", 0.0144, 0.6626, 0.2458], ["O", 0.006, 0.9082, 0.2104], ["O", 0.8463, 0.5862, 0.8876], ["Si", 0.0958, 0.8641, 0.9068], ["Ga", 0.17, 0.3223, 0.1529], ["O", 0.3473, 0.8246, 0.1812], ["O", 0.1679, 0.6443, 0.632], ["Si", 0.6136, 0.1188, 0.0231], ["O", 0.7698, 0.6495, 0.5871], ["O", 0.475, 0.8159, 0.3562], ["O", 0.9873, 0.9054, 0.8451], ["O", 0.2601, 0.0289, 0.0992], ["O", 0.877, 0.4737, 0.6832], ["Ga", 0.6829, 0.0215, 0.8073], ["Si", 0.7062, 0.5795, 0.3071], ["O", 0.9625, 0.8951, 0.6316], ["O", 0.8829, 0.7317, 0.0573], ["O", 0.3324, 0.7675, 0.9932], ["Si", 0.8264, 0.1712, 0.1238], ["O", 0.8864, 0.7852, 0.4189], ["O", 0.1726, 0.9767, 0.5304], ["Si", 0.919, 0.9864, 0.2708], ["Si", 0.7755, 0.8178, 0.3437], ["O", 0.4618, 0.3923, 0.2025], ["O", 0.704, 0.1273, 0.1231], ["O", 0.2971, 0.1943, 0.9544], ["O", 0.8992, 0.1086, 0.2158], ["O", 0.4118, 0.3059, 0.3818], ["O", 0.968, 0.5844, 0.5213]]}, "run_times": ["r²SCAN and HSE06 on the channel's crystal in our DFT code (8 atoms): 26 s on 16 vCPUs (Intel Xeon).", "melt, quench and vibrations of the glass with PET-MAD, 6 runs (121 atoms): 2,472 to 2,570 s each on 4 vCPUs (AMD EPYC).", "r²SCAN relaxation of the glass in our DFT code, 6 runs (121 atoms): 271 to 536 s each on 16 vCPUs (AMD EPYC, Intel Xeon).", "levels of the glass in our DFT code, once with HSE06 and twice with dielectric-dependent PBE0, 6 runs (121 atoms): 306 to 722 s each on 16 vCPUs (AMD EPYC).", "melt and quench of the insulator on the channel with PET-MAD, 10 runs (236 atoms): 532 to 1,524 s each on 16 vCPUs (AMD EPYC, Intel Xeon).", "r²SCAN relaxation of the stack in our DFT code, 10 runs (236 atoms): 128 to 621 s each on 16 vCPUs (AMD EPYC, Intel Xeon)."]}